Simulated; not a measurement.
{"formula": "Ta9VO25", "space_group": "I-4", "property": "quasiparticle band gap", "method": {"name": "G₀W₀ from r²SCAN with the DFT code's correction for the incomplete basis, without phonons or spin–orbit coupling, but for the values that name the coupling", "program": "The DFT code, with the basis correction from", "known_error": "In our tests on 28 compounds of Ti, V or Cr, G₀W₀ from r²SCAN with the basis correction and the self-energy's diagonal alone missed 9 measured band gaps by 0.3 eV on average (by 6% in the median) and by 0.9 at worst, and was too wide in 7 and too narrow in 2. It lay from 0.27 eV below to 2.61 eV above the 19 measured optical gaps, which excitons can lower, and differed from them by 32% in the median. Spin–orbit coupling was included in 24 of those tests."}, "notes": ["For the gap with spin–orbit coupling, each band edge is moved as the coupling moves it in r²SCAN.", "Excitons absorb light below this gap: by some tens of meV in a covalent semiconductor, by up to several tenths of an eV in an oxide, and by 1 to 4 eV where molecular ions or separate groups, such as NO₂⁻ or VO₄³⁻, hold them.", "Coordinates of k are in the reciprocal axes of the conventional cell."], "structure": {"cell": {"a": 15.734, "c": 3.828}, "sites": [["Ta", "2a", 0, 0, 0], ["Ta", "8g", 0.1033, 0.2201, 0.9984], ["Ta", "8g", 0.1184, 0.6764, 0.997], ["V", "2c", 0, 0.5, 0.25], ["O", "2b", 0, 0, 0.5], ["O", "8g", 0.0114, 0.7211, 0.9954], ["O", "8g", 0.052, 0.1157, 0], ["O", "8g", 0.0563, 0.4275, 0.4885], ["O", "8g", 0.1128, 0.2524, 0.4975], ["O", "8g", 0.1475, 0.6585, 0.5024], ["O", "8g", 0.1767, 0.7833, 0.0066]], "relaxed_in": "r²SCAN", "starting_structure": "a calculated one from the Materials Project"}, "values": {"band_gap_eV": 4.24, "gap_type": "indirect", "valence_top_at": "zone-boundary point k = (0.5, 0.5, 0.5)", "conduction_bottom_at": "Γ", "least_direct_gap_eV": 4.44, "least_direct_gap_at": "Γ", "numerical_error_eV": 0.25, "quasiparticle_weight_at_valence_top": 0.74, "quasiparticle_weight_at_conduction_bottom": 0.77, "gap_between_the_same_states_in_r²SCAN_eV": 3.03, "gap_between_the_same_states_with_bare_exchange_eV": 13.8, "band_gap_with_spin_orbit_eV": 4.24, "least_direct_gap_with_spin_orbit_eV": 4.43}, "ground_state": {"method": "r²SCAN", "program": "dft", "energy_above_hull_meV_per_atom": 0, "band_gap_eV": 3.03, "band_gap_with_spin_orbit_eV": 3.02, "magnetic_order": "none"}, "notes_on_the_results": {"notes": ["On 10 k-points, with the screening and the empty bands cut off at 100 eV, G₀W₀'s gap is an unconverged 4.26 eV between the final edge states. Extrapolating the mesh, from 5 and 10 points, changes that by −0.01 eV. The DFT code's own correction for the incomplete basis, taken from two further runs on that finer mesh, one without it and one with it and with the program's own choice of bands and screening cutoff, changes it by 0.00 eV. An edge lies between the mesh's points, where the correction is interpolated. The numerical error is about ±0.25 eV, mostly from the basis. The basis's share of that error isn't measured for this crystal, but is taken as 40% of the correction, and at least 0.25 eV.", "The compact d levels of V converge very slowly with the basis in GW, so where they form a band edge, the gap rests on the DFT code's correction for that basis, and may be off by a few tenths of an eV. Its accuracy isn't established for V, where the error may be larger.", "Spin–orbit coupling changes r²SCAN's gap by under 0.02 eV.", "As is usual, this G₀W₀ takes only the self-energy's diagonal, and linearises the quasiparticle equation. The weights Z are from the runs without the basis correction.", "The DFT code gives the quasiparticle levels and their correction for the basis, and our own scripts extrapolate them in k-points and interpolate them onto a denser mesh of k-points."]}, "run_times": {"this_property": ["G₀W₀@r²SCAN quasiparticle energies with their ground state (35 atoms, 5 k-points, 1,216 bands, 100 eV screening cutoff): 4.8 min on 4 vCPUs (AMD EPYC).", "G₀W₀@r²SCAN quasiparticle energies with their ground state (35 atoms, 10 k-points, 1,216 bands, 100 eV screening cutoff): 3.8 min on 16 vCPUs (AMD EPYC).", "r²SCAN single point with band energies, 2 runs (35 atoms, 24 k-points): 30 s (bands at 1 k-point) and 48 s (bands at 3 k-points) on 4 vCPUs (AMD EPYC).", "G₀W₀@r²SCAN quasiparticle energies without the basis correction, with their ground state (35 atoms, 10 k-points, 1,216 bands, 100 eV screening cutoff): 22 min on 4 vCPUs (Intel Xeon).", "G₀W₀@r²SCAN quasiparticle energies with the basis correction, with their ground state (35 atoms, 10 k-points, 834 bands, 101 eV screening cutoff): 17 min on 4 vCPUs (Intel Xeon).", "r²SCAN+SOC single point with band energies (35 atoms, 24 k-points, with a search for the band edges over many further k-points): 55 s on 16 vCPUs (AMD EPYC).", "Together these used 4.3 vCPU-hours."]}}